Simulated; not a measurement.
{"formula": "Y4Rh3Zn", "space_group": "Pmmm", "property": "orbital make-up of the electronic states", "method": {"name": "r²SCAN, with Löwdin's projections of the states", "program": "our DFT code", "known_error": "In our tests on 61 crystals, our DFT code and VASP agreed within 0.05 eV on a centre and 1 point on a share nine times in ten, but another choice of orbitals often changes a share by 10 to 60% of itself, and typically moves a centre by 0.1 eV, or by 0.3 for an early metal's d and 0.7 for a metal's p."}, "notes": ["Our DFT code projects the states on free atoms' orbitals, made orthogonal by Löwdin's method, and our own script averages over energy, so counts and shares are approximate.", "A shell's centre is the mean energy of the middle 80% of its filled states, over all its element's atoms, and its marks are the means around their 10% and 90% points. Its count includes its share of the bonds, so a formally empty shell has one too.", "In our tests against measurement (in arXiv:1505.05245 and arXiv:2007.11150), r²SCAN put the d states of Zn and Cd 1.6 to 3.2 eV too high.", "Energies are from the Fermi level, and states are counted down to −12 eV, or −17 for Y 4d and Zn 3d. A shell may have gaps between its marks, so its centre is a mean and needn't be a level. Weight in a distant band can pull a mark far out, and the centre too.", "Densities of states are of both spins, and are converged to about 5%, except beside narrow peaks and in dips. Those at the Fermi level are averaged over about 0.1 eV, so beside a steep edge they take in its tail.", "The rest of the states lies in shells that aren't named, such as most elements' outer s, or in no orbital, as between the atoms. Most metals' empty p shells aren't projected on, so their neighbours' counts and shares take in part of that weight.", "The d shell of Y is wide enough to take in part of the neighbours' states, so its weight in the filled states and at the Fermi level can be too high."], "structure": {"cell": {"a": 3.454, "b": 4.879, "c": 9.734}, "sites": [["Y", "1a", 0, 0, 0], ["Y", "1c", 0, 0, 0.5], ["Y", "2r", 0, 0.5, 0.2427], ["Rh", "1f", 0.5, 0.5, 0], ["Rh", "2s", 0.5, 0, 0.2486], ["Zn", "1h", 0.5, 0.5, 0.5]], "relaxed_in": "r²SCAN", "starting_structure": "a guess, made by putting other elements into another crystal's structure, and relaxing or resizing it with learned potentials"}, "values": {"filled_shells": {"Y 4d": {"electrons_per_atom": 2.1, "centre_eV": -2.26, "lower_mark_eV": -3.9, "upper_mark_eV": -0.5}, "Rh 4d": {"electrons_per_atom": 8.4, "centre_eV": -2.38, "lower_mark_eV": -3.3, "upper_mark_eV": -1.4}, "Zn 3d": {"electrons_per_atom": 9.9, "centre_eV": -7.42, "lower_mark_eV": -7.5, "upper_mark_eV": -7.3}}, "states_at_the_fermi_level_per_eV_per_atom": 0.47, "mean_states_per_eV_per_atom_in_ranges_from_the_fermi_level": {"−1.5 to 0 eV": 0.54, "−0.3 to 0 eV": 0.47, "0 to 0.3 eV": 0.48, "0 to 1.5 eV": 0.63}, "shares_at_the_fermi_level_percent": {"Y 4d": 51, "Rh 4d": 23, "the rest": 26}, "states_at_the_fermi_level_per_eV_per_atom_of_its_element": {"Y 4d": 0.48, "Rh 4d": 0.28, "Zn 3d": 0.014}}, "ground_state": {"method": "r²SCAN", "program": "our DFT code", "energy_above_hull_meV_per_atom": 18, "magnetic_order": "none"}, "notes_on_the_results": {"notes": ["Within 1.5 eV of the Fermi level the density of states, per eV and atom and averaged over about 0.1 eV, is highest (0.91) at the lower end of that range. Within 1.5 eV of the Fermi level it is lowest (0.42) at −0.80 eV."]}, "run_times": {"this_property": ["Our DFT code, r²SCAN single point with density of states (8 atoms, 280 k-points, 1,862-point k-mesh for the density of states): 24 s on 16 vCPUs (AMD EPYC)."]}}